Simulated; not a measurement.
{"formula": "EuMg3SiN4", "space_group": "I4_1/a", "property": "Bader charges", "method": {"name": "r²SCAN, with Bader's analysis of the density", "program": "our DFT code", "known_error": "In our tests on over 100 crystals, our DFT code's and VASP's mean charges of an element differed by 0.01 e in the median, and by about 0.3 e at most, in perchlorates, where our DFT code's match a calculation with all the electrons."}, "notes": ["A Bader charge is not an oxidation state: in a salt it's usually smaller, and in an alloy it also counts how the atoms share the space.", "Our own script averages the atoms' charges, and gives any maximum of the density on a bond between two like atoms of a non-metal or metalloid to those atoms.", "The remaining notes are on the crystal's structure and ground state.", "r²SCAN can make the volume of a compound of divalent Eu 5% too small.", "r²SCAN puts europium's filled 4f states too high, so the real gap may be much wider than r²SCAN's.", "r²SCAN can choose the wrong magnetic order, or give one to a crystal that really has none."], "structure": {"origin_choice": 2, "cell": {"a": 11.492, "c": 13.536}, "sites": [["Eu", "16f", 0.2291, 0.0126, 0.4116], ["Mg", "16f", -0.003, 0.1146, 0.3209], ["Mg", "16f", 0.0185, 0.089, 0.0603], ["Mg", "16f", 0.0277, 0.0949, 0.5616], ["Si", "16f", 0.0382, 0.0711, 0.8045], ["N", "16f", 0.0399, 0.4006, 0.9151], ["N", "16f", 0.053, 0.4257, 0.6994], ["N", "16f", 0.0828, 0.4238, 0.1853], ["N", "16f", 0.0954, 0.4163, 0.4511]], "relaxed_in": "r²SCAN", "starting_structure": "a measured one from the Crystallography Open Database"}, "values": {"mean_charges_e": {"Eu": 1.41, "Mg": 1.68, "Si": 3.11, "N": -2.39}, "mean_basin_volumes_Å3": {"Eu": 18.4, "Mg": 5.2, "Si": 3.4, "N": 18.6}}, "ground_state": {"method": "r²SCAN", "program": "our DFT code", "energy_above_hull_meV_per_atom": 0, "magnetic_order": "ferromagnetic"}, "run_times": {"this_property": ["Our DFT code, r²SCAN single point with Bader charges (72 atoms, 4×4×4 k-mesh, spin-polarised): 4.0 min on 16 vCPUs (AMD EPYC)."]}}